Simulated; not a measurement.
{"formula": "Ta2FeRuAs2", "space_group": "Pm", "property": "spin–orbit splittings at the band edges", "method": {"name": "r²SCAN with spin–orbit coupling", "program": "dft", "known_error": "In our tests on 11 semiconductors with no atom heavier than tellurium, r²SCAN's split-off energies were typically 5% under the measured ones (in Carrier and Wei, arXiv:cond-mat/0403409), while its gaps are usually too narrow, and its spin splittings have had only one test against measurement (Sakano et al., arXiv:1205.3005)."}, "notes": ["The bands, and so the gap, were made self-consistent with spin–orbit coupling, with no atom moved.", "Coordinates of k are in the reciprocal axes of the conventional cell.", "The remaining notes are on the crystal's structure and ground state.", "r²SCAN puts the magnetic metals Cr, Fe and Co too low in energy beside many of their compounds, so one that has been made can seem unstable, most of all where that element is among its competing phases."], "values": {"r²SCAN_gap_without_the_coupling_eV": 0.86, "r²SCAN_gap_with_the_coupling_eV": 0.85, "valence_top_at": "near k = (0, 0, 0.04)", "conduction_bottom_at": "zone-boundary point k = (0.5, 0.5, −0.5)", "valence_spin_splitting_meV": 4, "valence_spin_splitting_coefficient_α_eV_Å": 0.12, "conduction_spin_splitting_meV": 0, "conduction_spin_splitting_coefficient_α_eV_Å": "under 0.05"}, "structure": {"cell": {"a": 7.117, "b": 4.09, "c": 13.618, "beta": 99.71}, "sites": [["Ta", "1a", 0, 0, 0], ["Ta", "1a", 0.2405, 0, 0.749], ["Ta", "1a", 0.4878, 0, 0.4864], ["Ta", "1a", 0.7521, 0, 0.2479], ["Ta", "1b", 0.2347, 0.5, 0.2459], ["Ta", "1b", 0.4795, 0.5, 0.9931], ["Ta", "1b", 0.7387, 0.5, 0.7444], ["Ta", "1b", 0.9888, 0.5, 0.4868], ["Fe", "1a", 0.056, 0, 0.1851], ["Fe", "1a", 0.2999, 0, 0.9332], ["Fe", "1a", 0.8042, 0, 0.4284], ["Fe", "1b", 0.3008, 0.5, 0.4271], ["Ru", "1a", 0.5499, 0, 0.6787], ["Ru", "1b", 0.0516, 0.5, 0.6803], ["Ru", "1b", 0.5543, 0.5, 0.1831], ["Ru", "1b", 0.8033, 0.5, 0.9344], ["As", "1a", 0.1175, 0, 0.3684], ["As", "1a", 0.3573, 0, 0.1183], ["As", "1a", 0.6047, 0, 0.8715], ["As", "1a", 0.8617, 0, 0.6092], ["As", "1b", 0.122, 0.5, 0.8726], ["As", "1b", 0.3599, 0.5, 0.6086], ["As", "1b", 0.6172, 0.5, 0.3725], ["As", "1b", 0.8768, 0.5, 0.1245]], "relaxed_in": "r²SCAN", "starting_structure": "a calculated one from the Open Quantum Materials Database"}, "ground_state": {"method": "r²SCAN", "program": "dft", "energy_above_hull_meV_per_atom": 46, "magnetic_order": "none"}, "notes_on_the_results": {"notes": ["Without the coupling, neither edge is a threefold level that lies clear of the other bands, so no split-off energy is given.", "Spins at the valence edge: the band's two branches lie 4.1 meV apart. The edge lies 0.020 Å⁻¹ from Γ, where time reversal makes them meet, and under 1 meV higher than the band there. Near Γ they part by 2αk, with a linear coefficient α of 0.12 eV Å along [2 0 −3], under 0.05 along [0 1 0], and next to nothing at right angles to both. The spins circle round the point at right angles to k, in Rashba's pattern. Their component along any one axis makes up at most 83% of their squared length, with each direction of k weighted by its splitting squared. Rashba's pattern makes up 87% of the spins' squared length, with the same weights.", "Spins at the conduction edge: the band's two branches lie within 1 meV of each other. Near the zone-boundary point k = (0.5, 0.5, −0.5) they have no splitting that is linear in k, or one with a coefficient under 0.05 eV Å. The fit gives about 0.031, which is too small to be resolved here.", "The remaining notes are on the crystal's structure and ground state.", "At its size, the gap in r²SCAN is typically 20 to 40% too narrow, by our tests, and can be under half the real one."]}, "run_times": {"this_property": ["r²SCAN+SOC single point with band energies (24 atoms, 40 k-points, with a search for the band edges over many further k-points): 6.8 min on 16 vCPUs (Intel Xeon)."]}}